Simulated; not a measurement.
{"formula": "RbTlMnBr4", "space_group": "P2_1/m", "property": "refractive index and optical absorption", "method": {"name": "r²SCAN+U+rVV10 by independent particles, moved to HSE06's gap, without excitons, local fields, phonons or spin–orbit coupling", "program": "dft", "known_error": "We have no test on magnets, and in our tests on 54 other crystals with direct gaps over 1.2 eV, it missed the refractive index measured below the gap by 3% on average."}, "notes": ["In a magnet one shift for all transitions is crude, and those within an ion's own shell, which colour many such crystals, are missing. If p, d or f levels of Tl form a band edge, spin–orbit coupling mixes them, which can brighten a weak or forbidden transition, though not one that parity forbids, and can shrink the spread between polarisations.", "Spin–orbit coupling, which is left out, narrows the band gap by an estimated 0.33 eV, and may move the onsets by as much.", "The onsets share the error of HSE06's gap. In our tests on 44 magnetic insulators of 3d metals, HSE06 missed the measured gap, mostly an edge of absorption, by 0.7 eV on average, and was usually too wide.", "The remaining notes are on the crystal's structure and ground state.", "In our tests on five chlorides and bromides, the gap in r²SCAN with a U was up to 1.5 eV too narrow.", "With spin–orbit coupling a gap in r²SCAN+U+rVV10 is usually too narrow, so it needn't be nearer the real one than the gap without.", "r²SCAN+U+rVV10 can choose the wrong magnetic order, or give one to a crystal that really has none."], "values": {"refractive_index_at_long_wavelengths": 1.87, "electronic_permittivity": 3.48, "refractive_index_at_589_nm": 1.92, "refractive_index_at_589_nm_by_polarisation": {"along b": 1.89, "nearly perpendicular to the bc plane": 1.91, "at 7° from c": 1.95}, "birefringence_at_long_wavelengths": 0.048, "birefringence_at_589_nm": 0.054, "abbe_number": 24, "onset_of_direct_absorption_at_1_per_μm_eV": 4.71, "onset_above_band_gap_eV": 0.07, "onset_of_direct_absorption_at_10_per_μm_eV": 4.88, "direct_absorption_at_589_nm_per_μm": 0, "efficiency_of_an_ideal_solar_cell_0.5_μm_thick_by_direct_absorption_percent": 0.0}, "structure": {"cell": {"a": 7.274, "b": 7.397, "c": 9.394, "beta": 109.56}, "sites": [["Rb", "2e", 0.2001, 0.25, 0.0398], ["Tl", "2e", 0.2811, 0.25, 0.5776], ["Mn", "2e", 0.7869, 0.25, 0.2197], ["Br", "2e", 0.5684, 0.25, 0.3729], ["Br", "2e", 0.6235, 0.25, 0.9378], ["Br", "4f", 0.0234, 0.5077, 0.286]], "relaxed_in": "r²SCAN+U+rVV10 (U = 1.7 eV on Mn)", "starting_structure": "a calculated one from the Alexandria database"}, "ground_state": {"method": "r²SCAN+U+rVV10", "program": "dft", "energy_above_hull_meV_per_atom": 43, "magnetic_order": "antiferromagnetic"}, "notes_on_the_results": {"notes": ["Every transition is moved up by 0.60 eV, which makes the least direct gap 4.66 eV, as in HSE06. That is also its band gap, to within 0.02 eV.", "The transition across r²SCAN+U+rVV10's least direct gap is weak: its Kane energy 2|p|²/m is 0.77 eV, as a mean over polarisations. The first transition at that point whose mean Kane energy is 1 eV or more lies 0.09 eV higher.", "Some polarisation reaches 1 per μm at 4.67 eV, and at 4.84 eV all of them do, a spread of 0.17 eV. The first polarisation lies at 39° from b and the last at 17° from a, 87° apart.", "Up to 12 eV, the mean ε₂, smoothed by 0.1 eV, has peaks of 5.4 at 6.2 eV and 3.6 at 8.3 eV."]}, "run_times": {"this_property": ["HSE06 single point with band energies (28 atoms, 9 k-points, bands at 8 k-points, spin-polarised): 1.8 min on 32 vCPUs (Intel Xeon).", "r²SCAN+U+rVV10 single point with independent-particle optics (28 atoms, 45 k-points, 313 bands, k·p interpolation between the k-points, spin-polarised): 7.2 min on 16 vCPUs (Intel Xeon).", "r²SCAN+U+rVV10 single point with independent-particle optics (28 atoms, 45 k-points, 1 k-point for the optics, 96 empty bands, spin-polarised): 4.0 min on 16 vCPUs (Intel Xeon).", "Together these used 4.0 vCPU-hours."]}}